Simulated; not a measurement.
{"formula": "RbNa2VCl6", "space_group": "R3", "property": "magnetic ground state among collinear orders", "method": {"name": "r²SCAN+U+rVV10 (U = 1 eV on V)", "program": "dft", "known_error": "On oxides and halides with a U in our tests, it told rightly whether a magnet has a net moment or is an antiferromagnet in 158 of 184, missed measured ordered moments by 0.3 μB on average, and gave an order to 10 of 11 that really have none. Its competing phases and elements may have used any of our builds. Put on one zero, their energies agreed within 0.13 meV per atom in nine of ten, but about one magnetic run in fifty ended in another state."}, "notes": ["The moments are spins alone, and a site's is that within a sphere whose radius is about 0.4 of its atom's shortest bond.", "In our tests on five chlorides and bromides, the gap in r²SCAN with a U was up to 1.5 eV too narrow."], "caution": "Some of these results are doubtful; see the notes after them.", "values": {"magnetic_order": "ferromagnetic", "kind_of_order_is_decided_in_this_method": false, "net_moment_μB_per_formula_unit": 2.0, "magnetisation_T": 0.089, "site_moments_μB": {"V": 1.77}, "list_of_orders": [{"order": "parallel spins", "energy_meV_per_magnetic_atom": 0}, {"order": "spins opposed in 2/3 of the V–V pairs at 6.93 Å and 1/3 at 7.44 Å", "energy_meV_per_magnetic_atom": 0.1}, {"order": "spins opposed in 2/3 of the V–V pairs at 6.93 Å and 2/3 at 7.44 Å", "energy_meV_per_magnetic_atom": 0.2}, {"order": "spins opposed in none of the V–V pairs at 6.93 Å and all at 7.44 Å", "energy_meV_per_magnetic_atom": 0.3}]}, "structure": {"cell": {"a": 6.926, "c": 18.815}, "sites": [["Rb", "3a", 0, 0, 0], ["Na", "3a", 0, 0, 0.1933], ["Na", "3a", 0, 0, 0.7134], ["V", "3a", 0, 0, 0.521], ["Cl", "9b", 0.0118, 0.298, 0.4515], ["Cl", "9b", 0.0898, 0.72, 0.2663]], "relaxed_in": "r²SCAN+U+rVV10 (U = 1 eV on V)", "starting_structure": "a calculated one from the Alexandria database"}, "ground_state": {"method": "r²SCAN+U+rVV10", "program": "dft", "energy_above_hull_meV_per_atom": 64}, "notes_on_the_results": {"notes": ["By their coarse meshes of k-points, the list's energies can be several meV off.", "The lowest orders that were compared lie within 1 meV per magnetic atom of each other, so in this method the crystal would order only below about 10 K, if at all, unless other pairs of spins couple more strongly.", "The magnetic order is undecided, since the lowest states are too close to rank with confidence. One of them has opposed spins and no net moment, and the values are for another.", "This is the lowest state found from five collinear starts. The list's distances and energies, per V, are from rougher runs with fewer k-points, on the structure relaxed from parallel spins. With the full k-points, and relaxed only where that promised a gain, the best other state lies 0.1 meV per V higher. The gap depends on the order: in r²SCAN+U+rVV10 and on the same k-points, another state, with opposed spins and no net moment, has a gap that is 0.10 eV wider. The list leaves out the state without moments, which lies at +1990.", "The electrons with a U may settle in several states, and this is the lowest that a search found in this cell."]}}